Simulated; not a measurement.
{"formula": "Sr2Cu(BO3)2", "space_group": "C2/m", "property": "altermagnetism and spin splitting", "method": {"name": "r²SCAN+U (U = 3 eV on Cu)", "program": "dft", "known_error": "Its classing of a given order agreed with a second analysis for all 137 antiferromagnets in our tests, so it is as sure as the calculated order and structure."}, "notes": ["The remaining notes are on the crystal's structure and ground state.", "In our tests on ten oxides and oxychlorides of divalent Cu, the gap in r²SCAN with a U missed measured ones by 0.4 eV on average, and was from 1.0 too narrow to 0.4 too wide.", "r²SCAN+U can choose the wrong magnetic order, or give one to a crystal that really has none."], "structure": {"cell": {"a": 9.834, "b": 4.993, "c": 5.886, "beta": 115.84}, "sites": [["Sr", "4i", 0.1992, 0, 0.6943], ["Cu", "2a", 0, 0, 0], ["B", "4i", 0.4719, 0, 0.2344], ["O", "4i", 0.3222, 0, 0.1702], ["O", "8j", 0.0539, 0.263, 0.271]], "relaxed_in": "r²SCAN+U (U = 3 eV on Cu)", "starting_structure": "a calculated one from the Alexandria database"}, "values": {"is_altermagnet": false, "largest_spin_moment_within_a_sphere_μB": 0.68}, "ground_state": {"method": "r²SCAN+U", "program": "dft", "energy_above_hull_meV_per_atom": 6, "magnetic_order": "antiferromagnetic"}, "notes_on_the_results": {"notes": ["In the calculated order, spins are opposed in all of the Cu–Cu pairs at 4.99 Å and in half at 5.51 Å. The real crystal's pattern can be another.", "It isn't an altermagnet, since a translation takes one spin's atoms to the other's, which makes the two spins' bands the same at every k-point. None of the orders that were searched is one.", "The remaining notes are on the crystal's structure and ground state.", "The crystal lies 6 meV per atom above another structure of this formula, a measured one (COD 1510650) in space group P2_1/c."]}}